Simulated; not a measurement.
{"formula": "Sr3Ir4Ga4", "space_group": "I-43m", "property": "dilute substitutional solute", "of": {"solute": "Bi"}, "method": {"name": "r²SCAN supercell, relaxed in a fixed cell and corrected for its strain", "program": "dft", "known_error": "In pure non-magnetic metals, plain r²SCAN missed 22 measured heats of solution by 0.13 eV on average and up to 0.5, 32 changes of volume by 0.6 Å³ and up to 3.8, with transition metals' the worst, and 18 bindings with a vacancy by 0.07 eV and up to 0.2, and all three heats at saturation were 0.3 to 0.7 eV too high; no compound was checked."}, "notes": ["One atom of Bi took the place of one of Ga or Ir or Sr in a supercell of 55 atoms that repeats every 11.0 Å, and the atoms were relaxed in the fixed cell. Each of three unlike sites was calculated.", "The values leave out spin–orbit coupling."], "values": {"replaces": "Ga", "heat_of_solution_from_its_element_eV": -0.11, "chemical_potential_of_the_replaced_atom_for_that_heat_from_its_element_eV": -1.1, "heat_of_solution_at_saturation_eV": 2.33, "change_of_volume_Å3_per_solute_atom": 13.4}, "structure": {"cell": {"a": 7.75}, "sites": [["Sr", "6b", 0, 0.5, 0.5], ["Ir", "8c", 0.1279, 0.1279, 0.1279], ["Ga", "8c", 0.3086, 0.3086, 0.3086]], "relaxed_in": "r²SCAN", "starting_structure": "a calculated one from the Materials Project"}, "ground_state": {"method": "r²SCAN", "program": "dft", "energy_above_hull_meV_per_atom": 6, "magnetic_order": "none"}, "notes_on_the_results": {"notes": ["Its heat of solution on Ga is −0.11 eV, counted from rhombohedral Bi (space group R-3m), so dissolving it gives off heat. That is for the growth of the host that favours the solute most, with a chemical potential, counted from the element at 0 K, of −1.10 eV for Ga, in equilibrium with solid SrIrGa from OQMD and solid SrIr (structure by analogy). The heat would be 0.52 eV on Ir and 1.50 eV on Sr, in the growth that favours each. So those differences needn't be site preferences. The Bi prefers the site of Ga to that of Ir by 0.96 eV where the host is grown poorest in Ga, and the site of Ga to that of Ir by 0.29 eV where it is poorest in Ir or Sr. At saturation the heat on Ga is 2.33 eV, with chemical potentials, counted from the elements at 0 K, of −2.44 eV for Bi and −1.10 eV for Ga, in equilibrium with solid SrIr₂Ga₂ (structure by analogy), solid SrIrGa from OQMD, solid Sr₅Bi₃ from the Materials Project and solid SrIr (structure by analogy). That heat depends on how stable solid SrIr₂Ga₂, solid SrIrGa and solid SrIr really are, for which only a predicted structure was used. The higher the heat at saturation, the less dissolves.", "With the Bi on Ga, relaxing moves the nearest atoms: 4 Ir by 0.07 to 0.23 Å outwards. The Bi ends 0.09 Å off the site, and as nearest neighbours has 4 Ir at 2.57 to 2.72 Å. By the cell's stress and the host's bulk modulus, each atom of Bi would swell the crystal by 13.4 Å³, or 63% of a mean atom's volume. For the fixed cell's strain, 0.04 eV has been taken off its energy there. For a large misfit, larger cells changed the heats by up to 0.2 eV in our three tests, and may change them by more. One Sr lies 7.7 Å away, about as far as the supercell reaches, yet its bond to one Ga, which is 4.2 Å from the defect, goes from 3.69 to 3.59 Å. So the distortion may be that of the defect and its copies together, and a lone one's may differ. This state has no moments, and no run started with one on the solute.", "On Ir the Bi would change the volume by +20.4 Å³, and has 4 Ga at 2.68 to 2.89 Å and 3 Ir at 2.93 Å. On Sr it would change the volume by −3.6 Å³, and has 4 Ir at 3.06 to 3.09 Å, 8 Ga at 3.15 to 3.87 Å and 4 Sr at 3.64 Å.", "No site between the atoms was calculated. Each cell was relaxed again after the Bi had been pushed 0.3 Å off its place, so that no symmetry could hold it. That gained no more than 0.02 eV. A lower form may still have been missed. Zero-point motion and the entropy of vibrations are left out."]}, "run_times": {"this_property": ["Choice of a supercell: 2 s on 16 vCPUs (AMD EPYC).", "r²SCAN single point, 9 runs: from 47 s (11 atoms, 810 k-points) to 4.3 min (55 atoms, 162 k-points) on 16 vCPUs (AMD EPYC), summing to 18 min.", "r²SCAN relaxation in a fixed cell, 9 runs (55 atoms, 16 k-points): from 49 s (4 steps) to 1.7 min (6 steps) on 16 vCPUs (AMD EPYC), summing to 10 min.", "Together these used 7.5 vCPU-hours.", "Its runs, timed or not, include those on the perfect crystal, but not any shared ones behind its elements' energies and its competing phases."]}}